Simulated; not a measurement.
{"formula": "Ba2ScHO3", "space_group": "I4mm", "property": "spin–orbit splittings at the band edges", "method": {"name": "r²SCAN with spin–orbit coupling", "program": "dft", "known_error": "In our tests on 11 semiconductors with no atom heavier than tellurium, r²SCAN's split-off energies were typically 5% under the measured ones (in Carrier and Wei, arXiv:cond-mat/0403409), while its gaps are usually too narrow, and its spin splittings have had only one test against measurement (Sakano et al., arXiv:1205.3005)."}, "notes": ["The bands, and so the gap, were made self-consistent with spin–orbit coupling, with no atom moved.", "Coordinates of k are in the reciprocal axes of the conventional cell.", "The remaining notes are on the crystal's structure and ground state.", "The gap in r²SCAN is typically 20 to 30% too narrow, by our tests."], "caution": "The crystal's structure or ground state is in some doubt; see the notes after the results.", "structure": {"cell": {"a": 4.154, "c": 13.579}, "sites": [["Ba", "2a", 0, 0, 0], ["Ba", "2a", 0, 0, 0.2732], ["Sc", "2a", 0, 0, 0.6243], ["O", "2a", 0, 0, 0.4756], ["O", "4b", 0, 0.5, 0.1433], ["H", "2a", 0, 0, 0.7999]], "relaxed_in": "r²SCAN", "starting_structure": "a calculated one, made by putting other elements into a structure from the Materials Project or the Crystallography Open Database and relaxing it with the learned potential PET-OMat"}, "values": {"r²SCAN_gap_without_the_coupling_eV": 4.13, "r²SCAN_gap_with_the_coupling_eV": 4.11, "valence_top_at": "near k = (0.25, 0, 0.08)", "conduction_bottom_at": "zone-boundary point k = (0, 0, 1)", "valence_spin_splitting_meV": 42, "conduction_spin_splitting_meV": 0, "conduction_spin_splitting_coefficient_α_eV_Å": "under 0.05"}, "ground_state": {"method": "r²SCAN", "program": "dft", "energy_above_hull_meV_per_atom": 12, "magnetic_order": "none"}, "notes_on_the_results": {"notes": ["Without the coupling, neither edge is a threefold level that lies clear of the other bands, so no split-off energy is given.", "Spins at the valence edge: the band's two branches lie 42 meV apart. The edge is a valley away from the k-points at which time reversal makes them meet, so it has no linear coefficient.", "Spins at the conduction edge: the band's two branches lie within 1 meV of each other. Near the zone-boundary point k = (0, 0, 1) they have no splitting that is linear in k, or one with a coefficient under 0.05 eV Å. The fit gives about 0.009, which is too small to be resolved here.", "The remaining notes are on the crystal's structure and ground state.", "The crystal lies 12 meV per atom above another structure of this formula, one built by analogy with a form of Ba₂ScO₃F, in space group P4/nmm."]}, "run_times": {"this_property": ["r²SCAN+SOC single point with band energies (7 atoms, 72 k-points, with a search for the band edges over many further k-points): 11 s on 16 vCPUs (AMD EPYC)."]}}